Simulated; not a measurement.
{"formula": "Ni2P", "space_group": "P-62m", "property": "relaxed structure and ground state", "method": {"name": "PBE+D3", "program": "dft", "in_general": "The crystal is relaxed with density functional theory in a plane-wave PAW code, using PBE+D3, with spin. That is PBE, a GGA functional, with the D3(BJ) correction for dispersion forces. DFT starts from a learned potential's guess (PET-MAD or PET-OMat) where that lies near the starting structure, and from the starting structure too where the guess goes far. A few collinear magnetic orders are tried wherever a moment survives, and the relaxation keeps the starting symmetry unless such an order lowers it. All this is at 0 K, for perfectly ordered crystals, without zero-point energy, spin–orbit coupling or a Hubbard U."}, "structure": {"cell": {"a": 5.813, "c": 3.319}, "sites": [["Ni", "3f", 0.4009, 0, 0], ["Ni", "3g", 0.7406, 0, 0.5], ["P", "1a", 0, 0, 0], ["P", "2d", "1/3", "2/3", 0.5]], "relaxed_in": "PBE+D3", "starting_structure": "a measured one from the Crystallography Open Database", "before_relaxation": {"space_group": "P-62m", "cell": {"a": 5.859, "c": 3.382}, "sites": [["Ni", "3f", 0.4043, 0, 0], ["Ni", "3g", 0.7425, 0, 0.5], ["P", "1a", 0, 0, 0], ["P", "2d", "1/3", "2/3", 0.5]]}}, "values": {"volume_Å3_per_atom": 10.79, "density_g_per_cm3": 7.61, "formation_energy_eV_per_atom": -0.568, "band_gap_eV": 0.0, "magnetic_order": "none"}, "measured": ["Measured at an unlisted temperature: a = 5.859 Å and c = 3.382 Å (Arkiv foer Kemi 23, 335, 1965; COD 1537576). The relaxed volume is 3.4% smaller. In the measured cell, the relaxed fractional coordinates put every atom within 0.02 Å of its measured place."], "notes_on_the_results": {"notes": ["Relaxed Ni₂P: space group P-62m, 9 atoms in the primitive cell, 10.79 Å³ per atom, 7.61 g/cm³", "Neighbours: Ni1 has 5 P (1 at 2.33 and 4 at 2.43 Å) and 6 Ni (2 at 2.58 and 4 at 2.63 Å). Ni2 has 4 P (2 at 2.18 and 2 at 2.24 Å) and 8 Ni (2 at 2.58, 2 at 2.61 and 4 at 2.63 Å) [NiP₄ tetrahedron, angles 95 to 116°]. P1 has 9 Ni (6 at 2.24 and 3 at 2.33 Å) [PNi₉ tricapped trigonal prism]. P2 has 9 Ni (3 at 2.18 and 6 at 2.43 Å) [PNi₉ tricapped trigonal prism].", "Formation energy: −0.568 eV per atom, from ferromagnetic fcc Ni (space group Fm-3m) and black P (space group Cmce; measured enthalpies usually start from red P or else from white P, which lies higher).", "Magnetism: no moments. No lower state came from starting with parallel spins.", "Band gap (PBE+D3): none, so it is a metal. The density of states at the Fermi level, averaged over about 0.1 eV, is 0.68 per eV per atom."]}, "run_times": {"this_calculation": ["PBE+D3 single point, 5 runs (9 atoms): from 5 s (112 k-points, spin-polarised) to 10 s (1,215 k-points) on 4 vCPUs (AMD EPYC), summing to 35 s.", "PBE+D3 relaxation (9 atoms, 539 k-points, 6 steps): 10 s on 4 vCPUs (AMD EPYC).", "PBE+D3 single point with band energies (9 atoms, 588 k-points, bands at 209 k-points): 17 s on 4 vCPUs (AMD EPYC).", "s-dftd3, D3 dispersion energies at several volumes (9 atoms): 1 s on 4 vCPUs (AMD EPYC).", "Together these used 4.2 vCPU-minutes."]}}